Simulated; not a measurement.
{"formula": "Sc3Zr2Si3", "space_group": "P6_3/mcm", "property": "optical response and colour of a metal", "method": {"name": "r²SCAN", "program": "dft", "known_error": "In our tests on 21 metals, its reflectance near 633 nm missed the measured one by 4 percentage points in the median, but by 19 to 28 in copper, TiN and AuAl₂, and in an earlier test by 38 in VN."}, "notes": ["The spectrum is that of independent particles, without local fields or spin–orbit coupling. The free electrons' damping isn't calculated, but taken as 0.1 eV. The transitions between bands are smeared by 0.1 eV, and their lifetimes, which would smooth peaks and dips, are left out.", "A reflectance is a flat surface's at normal incidence, and the colour is that of its mirror reflection in daylight. They and ε are means over polarisations. The film is free-standing and has that mean ε, and the sunlight is AM1.5G. The sphere is far smaller than the wavelength, and a value for a range is a mean over photon energy.", "The lowest plasmon is taken as the first energy at which ε₁ rises through zero with an ε₂ under 2, or under 5 if that zero is sharp. The strongest peak of energy loss can lie far higher. Over 8 eV ε₁ often grazes zero, so the plasmon can be many eV wide, and another zero could have counted. Its energy hasn't been tested against measurement."], "values": {"unscreened_plasma_energy_of_free_electrons_eV": 2.85, "least_unscreened_plasma_energy_over_polarisations_eV": 2.49, "polarisation_of_plasmon_and_onset": "along c", "lowest_plasmon_eV": 16.2, "interband_onset_eV": null, "reflectance_percent": {"450 nm": 43, "550 nm": 49, "633 nm": 48, "650 nm": 48}, "permittivity_at_633_nm": {"ε1": 4.8, "ε2": 18}, "interband_ε2": {"0.5 eV": 29, "0.75 eV": 17, "1 eV": 16, "1.25 eV": 23, "1.5 eV": 25, "2 eV": 18, "3 eV": 12, "5 eV": 11}, "colour_CIELAB": {"L*": 75, "a*": -4, "b*": 5, "C*": 6}, "sunlight_absorbed_by_an_opaque_piece_percent": 50, "daylight_through_a_10_nm_film_percent": 25, "width_of_hyperbolic_range_eV": 0.0, "absorption_of_a_small_sphere_in_water_um2_per_um3": {"400 to 700 nm": 16, "700 to 1350 nm": 5.0}, "mean_interband_ε2_from_800_to_2500_nm": 21}, "structure": {"cell": {"a": 7.941, "c": 5.758}, "sites": [["Sc", "6g", 0.2445, 0, 0.25], ["Zr", "4d", "1/3", "2/3", 0], ["Si", "6g", 0.6055, 0, 0.25]], "relaxed_in": "r²SCAN", "starting_structure": "a calculated one, made by putting other elements into a structure from the Materials Project or the Crystallography Open Database and relaxing it with the learned potential PET-OMat"}, "ground_state": {"method": "r²SCAN", "program": "dft", "energy_above_hull_meV_per_atom": 50, "magnetic_order": "none"}, "notes_on_the_results": {"notes": ["The free electrons' plasma energy is 2.85 eV (2.5 across c and 3.5 along c). The plasmon is given for light polarised along c, where the crystal conducts best. That polarisation's ε₁ first rises through zero at 0.76 eV, but with an ε₂ of 18 that is too damped to count as a plasmon. The lowest zero that is sharp, or has little loss, is the plasmon at 16.20 eV.", "Up to 8 eV, the mean ε₂ of the transitions between bands has local peaks of 25 at 1.4 eV and 11 at 5.0 eV. For light polarised along c, the ε₂ of the transitions between bands is already over 1 at 0.3 eV, the lowest energy that is looked at, so no onset is given. A clear window, in which it stays under 1 just above the plasmon, is looked for only where the plasmon lies under 5 eV.", "At 633 nm, depending on the polarisation, it reflects 46% across c and 53% along c, a contrast of 6 points by the unrounded values.", "The absorption of a small sphere of it in water has no strong, clear peak between 0.5 and 5 eV, but rises to 40 μm² per μm³ by 5 eV. The sphere's plasmon needs ε₁ near −3.5 and a small ε₂.", "From 2.90 eV to 3.69 eV, ε₁ is negative for one polarisation and positive for another, and that is the widest of several such stretches. But to count as hyperbolic it has to be larger in size than ε₂ in both, and no such range is 0.05 eV wide. Within that stretch it comes nearest at 3.57 eV, where ε is 1.1 + 9.2i across c and −1.1 + 9.9i along c."]}, "run_times": {"this_property": ["r²SCAN single point with independent-particle optics (16 atoms, 288 k-points, 212 bands, k·p interpolation between the k-points): 2.1 min on 4 vCPUs (AMD EPYC)."]}}